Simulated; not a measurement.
{"step": "CH2C* → CH2* + C*", "face": "Al₃Sc(111)", "about": "Part of a network of reactions for the thermal atomic layer deposition of Al3Sc on itself. The slab was cut from the crystal at rev-vdW-DF2's lattice (a = 4.094 Å), and is 7.3 Å thick, with its lowest 50% of atoms held and Al and Sc outermost. In rev-vdW-DF2 it had the lowest surface energy of 9 endings of 5 low-index faces that aren't polar, each in its smallest cell, at chemical potentials midway between those of the film's equilibria with its two neighbouring solids. In rev-vdW-DF2's tests of this slab with Cl, CO and an adatom, a finer k-mesh than the energies' moved an energy of adsorption by up to 0.03 eV (2.3%), a wider cell (where the site was the same) by 0.04 eV (2.8%), and more held layers by 0.11 eV (7.6%), where the percentages are of those energies' mean size.", "method": "Plane-wave PAW DFT in our DFT code. rev-vdW-DF2 made the structures and vibrations, from starts that learned potentials proposed, and r²SCAN+rVV10, optB88-vdW and RPBE are single points on those structures. optB88-vdW is close kin to rev-vdW-DF2, so their agreement shows little, and RPBE has no dispersion, so it binds large fragments too weakly. A star marks what is adsorbed. Each fragment is alone in its cell on a clean face, where a film that grows is crowded and rough. Energies are electronic, with no zero-point energy unless they say so. The slab is Al48Sc16, with its lowest 32 atoms held, in a cell of 1.16 nm² by 22.5 Å, with a dipole correction. Its k-mesh is 2×2 shifted for structures and 3×3 shifted for energies, which are extrapolated from a Gaussian smearing of 0.2 eV. Each energy had a search for lower electronic states. rev-vdW-DF2's also tested for a magnet, and the other methods have spin only where it found one. Wavenumbers are with the slab held still, so by the reduced mass the stretch of a bond to one of its atoms is too low, by up to about half where that atom is much the lighter. Reactants and products are each at their lowest found, and apart, from runs that aren't among those timed here. Atoms count as bonded within 1.22 times the sum of their covalent radii plus 0.1 Å, and hollows of different stacking aren't told apart.", "search": "The learned potential PET-MAD began 18 scans and 40 guesses with the bonds half made, and refined the lowest, which it also tried at 24 other places. Another learned potential climbed from 32 copies of the lowest tops. DFT tried 2 of the lowest paths, and a lower one may exist. Moves between sites and conformers are taken to be faster than the step. One calculator jumped between all these structures, which is the likely cause of any warning on its trajectory's energy.", "known_errors": ["Against 15 barriers of small molecules on Ru, Rh, Ir and NiAl, derived from measurements (three are those of functionals that match molecular beams, one of them RPBE), the mean absolute error was 0.41 eV (46% of the mean size) in rev-vdW-DF2, 0.50 (55%) in r²SCAN+rVV10, 0.35 (39%) in optB88-vdW and 0.16 (18%) in RPBE. On average rev-vdW-DF2 put the 7 from the gas 0.56 eV (77%) too low, the 5 splittings on the surface 0.29 eV (31%) too low and the 3 recombinations 0.28 eV (22%) too high. In rev-vdW-DF2, 29 differences between them of over 0.2 eV (0.87 on average) were 58% off, and 86% had the right sign. So rev-vdW-DF2 missed our pass mark (0.2 eV and 25%, with differences under 50% off and 85% right in sign). RPBE met it. Trends between faces are barely tested. No measured case had a halogen, a precursor or a large ligand, or was on Mo or a silicide.", "A random 162 steps were searched again on PET-MAD alone, about three times as hard and from another seed. In rev-vdW-DF2 its top was over 0.1 eV lower (about 14% of a typical barrier) in 24, and that much higher in 11. Only 10 of the lower ones were converged saddles that lead to the products, and those were at most 0.5 eV lower.", "As a test of the program alone, VASP made r²SCAN+rVV10 single points on the same structures for 1099 steps of smaller fragments without spin. Its barriers differed from our DFT code's by a mean 0.004 eV (0.6% of their mean size), and by at most 0.03."], "outcome": "The top is a saddle that was converged on DFT's forces, with a negative curvature along its mode. DFT relaxations from its two sides gave the structures before and after it. Those could stop at 0.05 eV/Å, so either may be a shelf and no true minimum.", "top_above_the_reactants_eV": {"rev-vdW-DF2": 1.68, "r²SCAN+rVV10": 1.67, "optB88-vdW": 1.66, "RPBE": 1.95, "range": "0.29 eV, 17% of their mean size (0.02 eV without RPBE)"}, "reaction_energy_eV": {"rev-vdW-DF2": -0.61, "r²SCAN+rVV10": -0.69, "optB88-vdW": -0.63, "RPBE": -0.26, "range": "0.43 eV, 79% of their mean size (0.08 eV without RPBE)", "signs": "agree"}, "rates": {"about": "By transition-state theory, at kT/h over the highest in free energy of the top and the two sides, with no tunnelling, diffusion or count of equivalent paths. Where two fragments meet, a constant is per site, and is to be multiplied by both coverages. The adsorbate's atoms vibrate harmonically on a rigid slab, with imaginary modes and those under 50 cm⁻¹ raised to that, which understates the entropy of what is loosely bound.", "°C": [200, 300, 400], "forward": {"rev-vdW-DF2_zero_point_change_to_the_top_eV": -0.12, "rev-vdW-DF2_prefactor_over_the_top_at_300_°C_per_s": "6.6e+12", "log10_rate_constant_per_s": {"rev-vdW-DF2": [-3.9, -0.9, 1.2], "r²SCAN+rVV10": [-3.8, -0.8, 1.3], "optB88-vdW": [-3.7, -0.7, 1.3], "RPBE": [-6.7, -3.2, -0.8], "range": [3.0, 2.5, 2.1], "range_without_RPBE": [0.2, 0.2, 0.1]}}, "backward": {"rev-vdW-DF2_zero_point_change_to_the_top_eV": -0.07, "rev-vdW-DF2_prefactor_over_the_top_at_300_°C_per_s": "2.8e+13", "log10_rate_constant_per_s": {"rev-vdW-DF2": [-10.4, -6.2, -3.2], "r²SCAN+rVV10": [-11.1, -6.8, -3.7], "optB88-vdW": [-10.4, -6.1, -3.2], "RPBE": [-9.4, -5.3, -2.5], "range": [1.7, 1.5, 1.2], "range_without_RPBE": [0.7, 0.7, 0.5]}}}, "in_rev-vdW-DF2": {"apart": {"CH2C*": "C to 2 Al and 1 Sc", "CH2*": "C to 2 Al and 1 Sc; H to 1 Sc", "C*": "C to 4 Al and 2 Sc"}, "along_the_path": {"before": {"eV_against_the_top_on_the_structures_mesh": -1.04, "parting_C1–C2_Å": 1.52, "bonded": "C to 3 Al and 1 Sc; C to 1 Al and 1 Sc"}, "top": {"eV_against_the_top_on_the_structures_mesh": 0.0, "parting_C1–C2_Å": 2.2, "bonded": "C to 3 Al and 2 Sc; C to 2 Al and 1 Sc; H to 1 Sc"}, "after": {"eV_against_the_top_on_the_structures_mesh": -1.35, "parting_C1–C2_Å": 2.83, "bonded": "C to 3 Al and 2 Sc; C to 2 Al and 1 Sc; H to 1 Sc"}}, "at_the_top": {"bonds_to_the_slab_Å": {"C1–Al(s)": [1.92, 1.92, 2.25], "C1–Sc(s)": [2.43, 2.46], "C2–Al(s)": [2.01, 2.49], "C2–Sc(s)": [2.36], "H3–Sc(s)": [2.24]}, "own_bonds_Å": {"C2–H3": 1.12, "C2–H4": 1.1}, "bader_charge_e": -3.16, "bader_charges_e": {"C1": -2.24, "C2": -0.98, "H3": -0.01, "H4": 0.06}, "work_function_eV": {"clean": 4.43, "with_it": 4.22}, "d_band_centre_of_the_bonded_atoms_when_clean_eV": 1.94, "largest_move_of_a_slab_atom_Å": 0.53, "wavenumbers_cm-1": "529i 156 258 295 441 492 502 759 769 1354 2757 3012", "structure_Å": "C1 0.00 0.00 0.01; C2 1.09 -1.41 1.30; H3 2.10 -1.26 1.76; H4 0.41 -1.26 2.16; Sc(s) -0.04 -0.56 -2.39; Sc(s) -0.07 2.43 -0.18; Al(s) -0.17 -2.25 -0.02; Al(s) -1.91 0.21 0.01; Al(s) 1.86 0.40 -0.21; Sc(s) 2.76 -2.31 -0.10"}}, "doubts": ["Some of these results are doubtful; see the notes after them."], "notes_on_the_results": {"doubts": ["C* has an atom of C sunk below the slab's outer ones, and lies 0.60 eV in rev-vdW-DF2 under its lowest pose without that. Sites under a face weren't sought, so another face's or fragment's may have been missed."]}, "run_times": ["a search for a fragment's poses with the learned potential PET-MAD (68 atoms): 165 s on 16 vCPUs (AMD EPYC).", "a search for a step's saddles with the learned potential PET-MAD (68 atoms): 576 s on 16 vCPUs (AMD EPYC).", "rev-vdW-DF2 search for a saddle and its ends in our DFT code, with the learned potential PET-MAD choosing the steps, 2 runs (68 atoms): 189 to 288 s each on 16 vCPUs (AMD EPYC).", "rev-vdW-DF2 relaxation of a slab in our DFT code (64 atoms): 17 s on 16 vCPUs (AMD EPYC).", "rev-vdW-DF2 single point on a slab in our DFT code, with a search for lower electronic states, 3 runs (64 to 68 atoms): 12 to 173 s each on 16 vCPUs (AMD EPYC).", "r²SCAN+rVV10 single point on a slab in our DFT code, with a search for lower electronic states, 2 runs (64 to 68 atoms): 69 to 79 s each on 16 vCPUs (AMD EPYC).", "optB88-vdW single point on a slab in our DFT code, with a search for lower electronic states, 2 runs (64 to 68 atoms): 29 to 36 s each on 16 vCPUs (AMD EPYC).", "RPBE single point on a slab in our DFT code, with a search for lower electronic states, 2 runs (64 to 68 atoms): 25 to 26 s each on 16 vCPUs (AMD EPYC).", "searches for saddles and their ends with a learned potential, and not DFT (68 atoms): 15 s on one shared H100.", "rev-vdW-DF2 force constants of an adsorbate by finite differences in our DFT code (68 atoms): 187 s on 16 vCPUs (AMD EPYC)."]}